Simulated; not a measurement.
{"formula": "PbNiF6", "space_group": "R-3", "property": "orbital make-up of the electronic states", "method": {"name": "r²SCAN+U (U = 2.4 eV on Ni), with Löwdin's projections of the states", "program": "our DFT code", "known_error": "In our tests on eleven compounds of Cr to Ni, VASP's U, which acts on other orbitals than our DFT code's, gave the d states 1 to 9 points more of the valence edge, in one made the lowest empty state another band's, and moved the d states' centre up by up to 0.4 eV and the anion's p down by up to 0.6 in the five where those were compared, while another choice of orbitals often changes a share by 10 to 60% of itself."}, "notes": ["Our DFT code projects the states on free atoms' orbitals, made orthogonal by Löwdin's method, and our own script averages over energy, so counts and shares are approximate.", "A shell's centre is the mean energy of the middle 80% of its filled states, over all its element's atoms, and its marks are the means around their 10% and 90% points. Its count includes its share of the bonds, so a formally empty shell has one too.", "What a shell has below the lowest energy that is counted, as in the 2s bands of N, O and F, is left out, so its count can be short.", "Energies are from the valence-band top, and states are counted down to −12 eV, or −17 for Pb 6s. A shell may have gaps between its marks, so its centre is a mean and needn't be a level. Weight in a distant band can pull a mark far out, and the centre too.", "The U lowers the filled states of the shell that it acts on and raises the empty ones, so these figures depend on its size.", "The shares of the highest filled and the lowest empty state are means over any states that are degenerate with them. Those within 0.3 eV can differ, since a flatter band nearby can outweigh that state.", "The rest of the states lies in shells that aren't named, such as most elements' outer s, or in no orbital, as between the atoms. Most metals' empty p shells aren't projected on, so their neighbours' counts and shares take in part of that weight.", "These states are calculated without spin–orbit coupling, which would split Pb 6p.", "The remaining notes are on the crystal's structure and ground state.", "In our tests on five chlorides and bromides, the gap in r²SCAN with a U was up to 1.5 eV too narrow. We have tested no fluoride, whose gap may be several eV too narrow.", "r²SCAN+U can choose the wrong magnetic order, or give one to a crystal that really has none."], "structure": {"cell": {"a": 5.115, "c": 14.218}, "sites": [["Pb", "3a", 0, 0, 0], ["Ni", "3b", 0, 0, 0.5], ["F", "18f", 0.0096, 0.3573, 0.2485]], "relaxed_in": "r²SCAN+U (U = 2.4 eV on Ni)", "starting_structure": "a measured one from the Crystallography Open Database"}, "values": {"filled_shells": {"Pb 6s": {"electrons_per_atom": 0.8, "centre_eV": -7.27, "lower_mark_eV": -7.4, "upper_mark_eV": -5.0}, "Pb 6p": {"electrons_per_atom": 0.6, "centre_eV": -3.97, "lower_mark_eV": -5.0, "upper_mark_eV": -2.0}, "Ni 3d": {"electrons_per_atom": 8.1, "centre_eV": -1.38, "lower_mark_eV": -4.3, "upper_mark_eV": -0.1}, "F 2p": {"electrons_per_atom": 5.6, "centre_eV": -2.6, "lower_mark_eV": -4.7, "upper_mark_eV": -1.3}}, "shares_within_0.3_eV_of_the_valence_band_top_percent": {"Ni 3d": 74, "F 2p": 25, "the rest": 1}, "shares_within_0.3_eV_of_the_conduction_band_bottom_percent": {"Pb 6s": 45, "F 2p": 34, "Pb 6p": 1, "the rest": 20}, "shares_of_the_highest_filled_state_percent": {"Ni 3d": 67, "F 2p": 32, "the rest": 1}, "shares_of_the_lowest_empty_state_percent": {"Pb 6s": 44, "F 2p": 32, "the rest": 24}}, "ground_state": {"method": "r²SCAN+U", "program": "our DFT code", "energy_above_hull_meV_per_atom": 0, "magnetic_order": "antiferromagnetic"}, "run_times": {"this_property": ["Our DFT code, r²SCAN+U single point with density of states (16 atoms, 100 k-points, 880-point k-mesh for the density of states, spin-polarised): 1.7 min on 16 vCPUs (AMD EPYC)."]}}